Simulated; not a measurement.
{"formula": "CaY2Mg2", "space_group": "Cmcm", "property": "orbital make-up of the electronic states", "method": {"name": "r²SCAN, with Löwdin's projections of the states", "program": "our DFT code", "known_error": "In our tests on 61 crystals, our DFT code and VASP agreed within 0.05 eV on a centre and 1 point on a share nine times in ten, but another choice of orbitals often changes a share by 10 to 60% of itself, and typically moves a centre by 0.1 eV, or by 0.3 for an early metal's d and 0.7 for a metal's p."}, "notes": ["Our DFT code projects the states on free atoms' orbitals, made orthogonal by Löwdin's method, and our own script averages over energy, so counts and shares are approximate.", "A shell's centre is the mean energy of the middle 80% of its filled states, over all its element's atoms, and its marks are the means around their 10% and 90% points. Its count includes its share of the bonds, so a formally empty shell has one too.", "Energies are from the Fermi level, and states are counted down to −17 eV. A shell may have gaps between its marks, so its centre is a mean and needn't be a level. Weight in a distant band can pull a mark far out, and the centre too.", "Densities of states are of both spins, and are converged to about 5%, except beside narrow peaks and in dips. Those at the Fermi level are averaged over about 0.1 eV, so beside a steep edge they take in its tail.", "The rest of the states lies in shells that aren't named, such as most elements' outer s, or in no orbital, as between the atoms. Most metals' empty p shells aren't projected on, so their neighbours' counts and shares take in part of that weight.", "The empty d shell of Ca is projected on for the shares, and not for the counts.", "The d shells of Ca and Y are wide enough to take in part of the neighbours' states, so their weight in the filled states and at the Fermi level can be too high."], "caution": "The crystal's structure or ground state is in some doubt; see the notes after the results.", "values": {"filled_shells": {"Y 4d": {"electrons_per_atom": 2.4, "centre_eV": -0.93, "lower_mark_eV": -2.4, "upper_mark_eV": -0.2}}, "states_at_the_fermi_level_per_eV_per_atom": 0.83, "mean_states_per_eV_per_atom_in_ranges_from_the_fermi_level": {"−1.5 to 0 eV": 0.83, "−0.3 to 0 eV": 0.89, "0 to 0.3 eV": 0.89, "0 to 1.5 eV": 0.8}, "shares_at_the_fermi_level_percent": {"Y 4d": 61, "Ca 3d": 13, "the rest": 26}, "states_at_the_fermi_level_per_eV_per_atom_of_its_element": {"Ca 3d": 0.55, "Y 4d": 1.25}}, "structure": {"cell": {"a": 3.769, "b": 28.656, "c": 5.586}, "sites": [["Ca", "4c", 0, 0.1498, 0.25], ["Y", "4c", 0, 0.7655, 0.25], ["Y", "4c", 0, 0.9554, 0.25], ["Mg", "4c", 0, 0.3602, 0.25], ["Mg", "4c", 0, 0.5498, 0.25]], "relaxed_in": "r²SCAN", "starting_structure": "a calculated one from the Alexandria database"}, "ground_state": {"method": "r²SCAN", "program": "our DFT code", "energy_above_hull_meV_per_atom": 44, "magnetic_order": "antiferromagnetic"}, "notes_on_the_results": {"notes": ["Within 1.5 eV of the Fermi level the density of states, per eV and atom and averaged over about 0.1 eV, is highest (1.15) at −0.40 eV. Within 1.5 eV of the Fermi level it is lowest (0.55) at −1.40 eV.", "The remaining notes are on the crystal's structure and ground state.", "DFT often gives a metal weak moments that the real one lacks, so this one's may not be real.", "In its magnetic order, a distortion strains the crystal by up to 0.2% and shifts atoms by up to 0.01 Å, which is averaged out in the structure that is given."]}, "run_times": {"this_property": ["Our DFT code, r²SCAN single point with density of states, 4 runs (20 atoms, 400 k-points, 1,944-point k-mesh for the density of states, spin-polarised): 5.3 to 14 min each on 16 vCPUs (AMD EPYC), summing to 38 min.", "Of these, the runs added for the analysis of the shells (methods run: r²SCAN) used 5.0 vCPU-hours.", "Of these, the runs added for the analysis of the Fermi level (methods run: r²SCAN) used 5.0 vCPU-hours.", "A calculation may also rest on runs that weren't added for it."]}}